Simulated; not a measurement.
{"material": "amorphous Si₇₀Zr₂₁B₉ oxynitride with 16% N", "nominal_atomic_percent": {"B": 3.2, "N": 10.31, "O": 54.11, "Si": 24.91, "Zr": 7.47}, "how_its_cells_were_made": "The learned potential PET-MAD-S 1.6 cooled 6 melts of about 103 atoms (starting temperature 4200 to 4400 K) at 110 to 120 K/ps, with its pressure corrected to DFT's, to 45% of their starting temperature, and then to 300 K in a few ps. VASP, in r²SCAN+rVV10 without spin, then relaxed each glass's atoms and volume at 0 K. Springs kept the hot anions from pairing. So fast a quench leaves more disorder than a real glass has, and the composition may really crystallise or unmix.", "cell": "Number 5 of 6. One cell's values scatter about the glass's.", "atoms_in_the_cell": {"B": 4, "N": 10, "O": 55, "Si": 25, "Zr": 7}, "structure": {"method": "A learned potential's quench, last relaxed in r²SCAN+rVV10 by our DFT code.", "cubic_cell_side_angstrom": 11.153, "positions_angstrom": {"B": [[5.23, 8.81, 1.7], [1.19, 5.66, 7.32], [5.6, 4.48, 2.85], [3.26, 5.39, 3.43]], "N": [[1.48, 0.5, 8.71], [4.15, 8.73, 0.68], [1.72, 5.53, 6.0], [6.62, 3.81, 3.72], [8.68, 9.11, 9.72], [4.46, 4.69, 3.72], [3.36, 1.09, 10.36], [1.97, 2.56, 4.23], [2.37, 0.63, 6.34], [1.75, 6.43, 8.38]], "O": [[0.87, 7.87, 4.79], [7.89, 10.83, 2.9], [0.05, 4.87, 7.49], [6.24, 5.98, 5.41], [3.23, 3.37, 7.96], [3.03, 6.65, 3.94], [4.97, 0.84, 1.53], [11.1, 4.57, 3.94], [9.07, 3.92, 8.65], [8.93, 2.24, 4.09], [2.79, 10.65, 2.08], [10.57, 10.92, 7.01], [9.99, 9.37, 3.84], [8.71, 5.97, 7.05], [1.91, 9.9, 10.84], [5.6, 4.11, 8.86], [4.0, 0.62, 4.07], [5.94, 9.59, 10.05], [1.42, 7.0, 11.08], [0.14, 2.0, 6.57], [7.72, 2.17, 1.84], [3.04, 2.49, 1.6], [4.26, 5.93, 7.68], [5.6, 6.96, 10.29], [8.92, 4.57, 2.53], [7.33, 8.59, 7.17], [1.58, 8.44, 1.94], [5.07, 3.01, 0.04], [6.36, 8.06, 1.54], [7.28, 4.44, 10.81], [7.77, 1.89, 7.07], [3.79, 8.26, 9.0], [5.15, 3.79, 6.29], [0.78, 1.02, 0.14], [5.79, 5.12, 1.7], [8.75, 6.57, 10.99], [0.05, 5.06, 10.17], [10.96, 6.29, 1.98], [8.47, 10.79, 5.51], [2.29, 4.77, 2.66], [5.34, 1.04, 7.86], [9.63, 6.71, 4.18], [9.78, 8.26, 6.21], [7.0, 2.1, 9.65], [10.42, 8.4, 0.62], [9.63, 3.71, 6.02], [7.71, 11.1, 0.28], [7.56, 8.58, 4.33], [9.9, 2.71, 0.08], [9.91, 0.72, 1.7], [0.5, 2.83, 1.99], [10.63, 7.45, 9.32], [7.63, 11.04, 8.68], [5.12, 9.67, 2.77], [2.97, 7.84, 6.43]], "Si": [[8.42, 9.91, 4.11], [0.83, 0.6, 7.19], [6.87, 1.29, 8.25], [8.29, 0.63, 1.66], [4.27, 11.04, 2.63], [10.12, 5.52, 3.13], [6.22, 3.42, 10.16], [0.51, 7.52, 1.18], [4.52, 4.34, 7.7], [2.18, 7.0, 5.27], [2.59, 9.39, 1.06], [2.75, 1.25, 4.86], [9.54, 4.66, 7.32], [8.06, 3.19, 3.09], [7.45, 10.18, 10.13], [10.44, 8.09, 4.73], [4.84, 8.39, 10.26], [10.87, 1.82, 0.99], [3.25, 7.17, 7.91], [5.65, 4.56, 4.96], [1.98, 3.16, 2.59], [9.56, 7.93, 10.47], [0.72, 6.45, 9.73], [1.83, 0.31, 10.33], [4.09, 1.84, 0.54]], "Zr": [[0.63, 3.79, 5.54], [8.95, 9.56, 7.57], [9.28, 1.54, 5.91], [7.7, 7.23, 5.81], [6.77, 6.37, 0.56], [9.38, 4.4, 10.5], [3.41, 1.39, 8.24]]}}, "density": {"method": "The volume that VASP's r²SCAN+rVV10 gave after the learned potential's quench.", "known_error": "It was 4% from the measured density (root mean square) in 45 oxide glasses and dense films.", "g_per_cm3": 2.88}, "thermal_conductivity": {"method": "Calculated by the harmonic theory of Allen and Feldman, in r²SCAN+rVV10 without spin, by our plane-wave PAW DFT code. That relaxed the cell's atoms again at its volume, to 0.003 eV/Å, and found its force constants by perturbation theory, at 500 eV and Γ. They were interpolated to 4×4×4 wavevectors, with the long-ranged forces of the Born charges. A mode's diffusivity sums its couplings to the others by the heat flux, and we gave that sum's delta function a Gaussian's standard deviation of 1.5 meV, which is four spacings of the lower half of the modes. The modes have Bose–Einstein statistics, and the structure is frozen at every temperature. Anharmonicity, the long free paths of sound waves, any electrons' heat and a film's interfaces are left out.", "known_error": "It usually reads low, and it failed its check on films. For about 55 bulk oxide glasses at room temperature, it gave a median 0.8 of the measured value, and 0.65 to 1.1 for eight in ten. About a quarter of those were measured as diffusivities, which we multiplied by our own heat capacities. For 19 oxide and nitride films the median was 0.8 too, but that range was 0.5 to 1.6, and it predicted the changes between one laboratory's films no better than assuming none. In–Zn and In–Ga–Zn oxides read 0.45 to 0.75, and no oxide of Hf or Zr could be checked. Other temperatures are nearly unchecked, and the cold values can be much lower still, as Si₃N₄'s was at 100 K.", "at_300_k_w_per_m_k": 0.778, "along_x_y_and_z_at_300_k_w_per_m_k": [0.769, 0.715, 0.849], "by_temperature_w_per_m_k": {"100 K": 0.39, "150 K": 0.539, "200 K": 0.644, "250 K": 0.72, "300 K": 0.778, "400 K": 0.858, "500 K": 0.909, "600 K": 0.942}}, "dielectric_response": {"method": "Perturbation theory in r²SCAN+rVV10 by our DFT code, on a shifted 2×2×2 mesh, with the ions' part from the harmonic modes at Γ. One soft mode can dominate that part in a cell.", "known_error": "These weren't themselves checked against measurements. In 356 oxide cells both constants were a median 2% above those of a method in VASP, whose static constant erred by about 25% against measured oxides. That one was 1.6 to 1.8 times too high for five of nine films with much La or Zr, and only 0.4 to 0.6 of the four highest measured constants, those of Nb₂O₅, SrTa₂O₆, LaLuO₃ and a bismuth borate.", "electronic_dielectric_constant": 2.78, "static_dielectric_constant": 5.9, "mean_born_charges_e": {"B": 2.07, "N": -2.1, "O": -1.85, "Si": 3.36, "Zr": 4.31}}, "run_times": ["r²SCAN+rVV10 relaxation, perturbation theory with a field and Allen–Feldman sums in our DFT code (101 atoms): 549 s on 16 vCPUs (AMD EPYC)."]}